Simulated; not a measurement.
{"formula": "ZrTa2Co9", "space_group": "R-3m", "property": "magnetic moments under pressure", "method": {"name": "r²SCAN, from cells of slightly less and more volume with the shape and atoms relaxed, at 0 K", "program": "dft", "known_error": "In our tests of r²SCAN on three strongly magnetic metals, the net moment's fall with pressure was within 12% of the measured one in two of them, but three times too small in YFe₂, and in 29 crystals whose d ln m/d ln V was 1 or more, another meta-GGA found no magnetic order in half, and typically differed by a factor of two in the rest."}, "notes": ["The values leave out spin–orbit coupling.", "The remaining notes are on the crystal's structure and ground state.", "r²SCAN puts the magnetic metals Cr, Fe and Co too low in energy beside many of their compounds, so one that has been made can seem unstable, most of all where that element is among its competing phases.", "r²SCAN can give a metal moments that are too large, or that the real one lacks, and can choose the wrong order."], "caution": "Some of these results are doubtful; see the notes after them.", "values": {"log_moment_slope_with_log_volume": 1.45, "hydrostatic_bulk_modulus_GPa": 180}, "structure": {"cell": {"a": 4.757, "c": 23.43}, "sites": [["Zr", "3a", 0, 0, 0], ["Ta", "6c", 0, 0, 0.1429], ["Co", "3b", 0, 0, 0.5], ["Co", "6c", 0, 0, 0.3342], ["Co", "18h", 0.1651, 0.8349, 0.2488]], "relaxed_in": "r²SCAN", "starting_structure": "a calculated one from the Alexandria database"}, "ground_state": {"method": "r²SCAN", "program": "dft", "energy_above_hull_meV_per_atom": 57, "magnetic_order": "ferromagnetic"}, "notes_on_the_results": {"notes": ["With 2% less and more volume (steps of 0.02 in ln V), and the shape and atoms relaxed, in the same magnetic order, the pressure changes by +3.78 and −3.43 GPa, which is a bulk modulus of 180 GPa. Each 1% of volume changes a by 0.30% and c by 0.41%.", "The integral of the spin density's size, which is 1.45 μB per atom, changes by −3.40% when squeezed and by +2.39% when stretched, so d ln m/d ln V is 1.45. The net moment changes by −0.585 and +0.437 μB per formula unit.", "Its elastic constants didn't settle whether the structure is mechanically stable, and these results are for it with its symmetry kept."]}, "run_times": {"this_property": ["r²SCAN relaxation in a fixed cell, 7 runs (12 atoms, 784 k-points, spin-polarised): from 36 s (4 steps) to 89 s (5 steps) on 16 vCPUs, summing to 6.5 min."]}}